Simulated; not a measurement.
{"formula": "Pd2AuTe3", "space_group": "P-3m1", "property": "orbital make-up of the electronic states", "method": {"name": "r²SCAN, with Löwdin's projections of the states", "program": "our DFT code", "known_error": "In our tests on 61 crystals, our DFT code and VASP agreed within 0.05 eV on a centre and 1 point on a share nine times in ten, but another choice of orbitals often changes a share by 10 to 60% of itself, and typically moves a centre by 0.1 eV, or by 0.3 for an early metal's d and 0.7 for a metal's p."}, "notes": ["Our DFT code projects the states on free atoms' orbitals, made orthogonal by Löwdin's method, and our own script averages over energy, so counts and shares are approximate.", "A shell's centre is the mean energy of the middle 80% of its filled states, over all its element's atoms, and its marks are the means around their 10% and 90% points. Its count includes its share of the bonds, so a formally empty shell has one too.", "Energies are from the Fermi level, and states are counted down to −12 eV, or −17 for Te 5s and Te 5p. A shell may have gaps between its marks, so its centre is a mean and needn't be a level. Weight in a distant band can pull a mark far out, and the centre too.", "Densities of states are of both spins, and are converged to about 5%, except beside narrow peaks and in dips. Those at the Fermi level are averaged over about 0.1 eV, so beside a steep edge they take in its tail.", "The rest of the states lies in shells that aren't named, such as most elements' outer s, or in no orbital, as between the atoms. Most metals' empty p shells aren't projected on, so their neighbours' counts and shares take in part of that weight.", "These states are calculated without spin–orbit coupling, which would split Au 5d and Te 5p."], "values": {"filled_shells": {"Pd 4d": {"electrons_per_atom": 9.2, "centre_eV": -3.16, "lower_mark_eV": -5.0, "upper_mark_eV": -1.6}, "Au 5d": {"electrons_per_atom": 9.8, "centre_eV": -3.5, "lower_mark_eV": -4.7, "upper_mark_eV": -2.1}, "Te 5s": {"electrons_per_atom": 1.8, "centre_eV": -11.4, "lower_mark_eV": -12.4, "upper_mark_eV": -6.3}, "Te 5p": {"electrons_per_atom": 4.1, "centre_eV": -3.12, "lower_mark_eV": -5.5, "upper_mark_eV": -0.6}}, "states_at_the_fermi_level_per_eV_per_atom": 0.37, "mean_states_per_eV_per_atom_in_ranges_from_the_fermi_level": {"−1.5 to 0 eV": 0.71, "−0.3 to 0 eV": 0.52, "0 to 0.3 eV": 0.26, "0 to 1.5 eV": 0.36}, "shares_at_the_fermi_level_percent": {"Te 5p": 64, "Pd 4d": 15, "Au 5d": 8, "Te 5s": 2, "the rest": 11}, "states_at_the_fermi_level_per_eV_per_atom_of_its_element": {"Pd 4d": 0.16, "Au 5d": 0.18, "Te 5s": 0.017, "Te 5p": 0.47}}, "structure": {"cell": {"a": 7.99, "c": 5.128}, "sites": [["Pd", "1a", 0, 0, 0], ["Pd", "3e", 0.5, 0, 0], ["Au", "2d", "1/3", "2/3", 0.335], ["Te", "6i", 0.1762, 0.8238, 0.7413]], "relaxed_in": "r²SCAN", "starting_structure": "a calculated one from the Alexandria database"}, "ground_state": {"method": "r²SCAN", "program": "our DFT code", "energy_above_hull_meV_per_atom": 66, "magnetic_order": "none"}, "notes_on_the_results": {"notes": ["Within 1.5 eV of the Fermi level the density of states, per eV and atom and averaged over about 0.1 eV, is highest (0.95) at −1.20 eV. Within 1.5 eV of the Fermi level it is lowest (0.21) at +0.65 eV."]}, "run_times": {"this_property": ["Our DFT code, r²SCAN single point with density of states (12 atoms, 175 k-points, 1,300-point k-mesh for the density of states): 42 s on 16 vCPUs (Intel Xeon)."]}}